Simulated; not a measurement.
{"series": "on α-cristobalite SiO₂(101) with 4.9 single silanols per nm²: first M(NMe₂)₃ binds at O–H and loses NMe₂ as HNMe₂; and in this step NH₃ replaces the grafted group's NMe₂ with NH₂, releasing HNMe₂", "what_changes": "the central atom M", "about": "These values are gathered from the members' own records, and the series may have further members that aren't given here. A pair of members is compared in the methods that have both. The methods disagree on it if two put it in opposite orders, each by more than any stated margin, and it's otherwise too close to tell if one is within that margin. Signs are counted likewise. A percentage is null where the mean size is within the margin. Agreement between methods doesn't show that they're right.", "quantities": [{"quantity": "the adsorption energy, in eV", "methods_and_checks": [{"for": ["Al", "Ga", "In"], "about": "Plane-wave PAW DFT on slabs in VASP 6.6.1, with no zero-point terms. A learned potential proposed the structures, r²SCAN+rVV10 converged them, and any other method is a single point on those. This sort of step missed our check against measurements. Against 4 measured apparent activation energies, of silanes with silica's OH and of water with Al–CH₃, with zero-point terms added, r²SCAN+rVV10 was off by 0.27 eV on average (31% of their mean size), and too low in 2. On the same structures the error was 0.26 eV (30%) in HSE06-D3(BJ), 0.28 eV (33%) in rev-vdW-DF2, 0.48 eV (56%) in RPBE. Of 5 differences over 0.3 eV between those cases, r²SCAN+rVV10 had the right sign in 3, and was off by 0.45 eV (55%) on average. One reference was measured in supercritical CO₂, and one is our slope through two measured rates. No barrier of a metal precursor, or on a nitride, was checked. As a rough test of energies, one molecule's ligand exchanges in r²SCAN+rVV10 released this share of a whole cycle's measured heat, which includes the film's condensation: 72% for Al₂O₃. These checks, and any counts of repeated searches, are from calculations in our DFT code, another code. On our DFT code's structures for 81 cases, VASP's barriers and energies differed from that code's by a mean 0.016 eV in r²SCAN+rVV10 (1.4% of their mean size), by 0.009 eV or less in HSE06-D3(BJ) and RPBE (under 1%), and by 0.031 eV in rev-vdW-DF2 (3%). In the 38 quickest of 64 cases that were repeated whole, r²SCAN+rVV10's values differed by a median 0.013 eV (1%). But three of those searches ended with another path or site, and had values up to fourfold, or 1.5 eV, apart. RPBE has no dispersion term, so can put a state that dispersion binds, as it does a large adsorbed molecule, far too high. The methods' agreement is therefore also counted without it. A value “on a cluster” is a hybrid's on the slab, corrected to the named method on a cluster that is cut from it, and so isn't independent of that hybrid's."}, {"for": ["B"], "about": "Plane-wave PAW DFT on slabs in VASP 6.6.1, with no zero-point terms. A learned potential proposed the structures, r²SCAN+rVV10 converged them, and any other method is a single point on those. This sort of step missed our check against measurements. Against 4 measured apparent activation energies, of silanes with silica's OH and of water with Al–CH₃, with zero-point terms added, r²SCAN+rVV10 was off by 0.27 eV on average (31% of their mean size), and too low in 2. On the same structures the error was 0.26 eV (30%) in HSE06-D3(BJ), 0.28 eV (33%) in rev-vdW-DF2, 0.48 eV (56%) in RPBE. Of 5 differences over 0.3 eV between those cases, r²SCAN+rVV10 had the right sign in 3, and was off by 0.45 eV (55%) on average. One reference was measured in supercritical CO₂, and one is our slope through two measured rates. No barrier of a metal precursor, or on a nitride, was checked. As a rough test of energies, one molecule's ligand exchanges in r²SCAN+rVV10 released this share of a whole cycle's measured heat, which includes the film's condensation: 72% for Al₂O₃. These checks, and any counts of repeated searches, are from calculations in our DFT code, another code. On our DFT code's structures for 81 cases, VASP's barriers and energies differed from that code's by a mean 0.016 eV in r²SCAN+rVV10 (1.4% of their mean size), by 0.009 eV or less in HSE06-D3(BJ) and RPBE (under 1%), and by 0.031 eV in rev-vdW-DF2 (3%). In the 38 quickest of 64 cases that were repeated whole, r²SCAN+rVV10's values differed by a median 0.013 eV (1%). But three of those searches ended with another path or site, and had values up to fourfold, or 1.5 eV, apart. RPBE has no dispersion term, so can put a state that dispersion binds, as it does a large adsorbed molecule, far too high. The methods' agreement is therefore also counted without it."}], "members": [{"member": "Al", "note": "Its own record lists a doubt. In its adsorbed state a bond of the surface's own has already changed. Its path starts with one bond already parted, for which no saddle was located. Its largest rise ends at a product far above its lowest.", "r²SCAN+rVV10": -0.92, "CCSD(T) on a cluster": -0.92, "HSE06-D3(BJ)": -0.95, "rev-vdW-DF2": -0.85, "RPBE": -0.65, "ωB97M-V on a cluster": -0.93}, {"member": "B", "note": "Its own record lists a doubt.", "r²SCAN+rVV10": -0.66, "HSE06-D3(BJ)": -0.68, "rev-vdW-DF2": -0.67, "RPBE": -0.46}, {"member": "Ga", "note": "Its own record lists a doubt. In its adsorbed state a bond of the surface's own has already changed. Its path starts with one bond already parted, for which no saddle was located. Its largest rise ends at a product far above its lowest.", "r²SCAN+rVV10": -0.85, "CCSD(T) on a cluster": -0.85, "HSE06-D3(BJ)": -0.88, "rev-vdW-DF2": -0.78, "RPBE": -0.54, "ωB97M-V on a cluster": -0.86}, {"member": "In", "note": "Its own record lists a doubt. It counts from a metastable form of the surface, which other members may not. Its path starts with one bond already parted, for which no saddle was located. Its largest rise ends at a product far above its lowest.", "r²SCAN+rVV10": -0.89, "CCSD(T) on a cluster": -0.84, "HSE06-D3(BJ)": -0.82, "rev-vdW-DF2": -0.76, "RPBE": -0.36, "ωB97M-V on a cluster": -0.87}], "agreement": {"margin": 0.03, "all methods but CCSD(T) on a cluster and RPBE and ωB97M-V on a cluster": {"on_each_member's_sign": {"agree": 4, "disagree": 0}, "on_each_pair's_order": {"agree": 4, "disagree": 1, "too_close_to_tell": 1}}, "all methods": {"on_each_member's_sign": {"agree": 4, "disagree": 0}, "on_each_pair's_order": {"agree": 3, "disagree": 2, "too_close_to_tell": 1}}, "HSE06-D3(BJ) against r²SCAN+rVV10": {"on_each_member's_sign": {"agree": 4, "disagree": 0}, "on_each_pair's_order": {"agree": 4, "disagree": 1, "too_close_to_tell": 1}, "mean_difference": -0.0025, "mean_absolute_difference_as_percent_of_the_mean_size": 4.5, "mean_absolute_difference_in_changes_between_members_as_percent_of_their_mean_size": 37.8}, "rev-vdW-DF2 against r²SCAN+rVV10": {"on_each_member's_sign": {"agree": 4, "disagree": 0}, "on_each_pair's_order": {"agree": 4, "disagree": 0, "too_close_to_tell": 2}, "mean_difference": 0.065, "mean_absolute_difference_as_percent_of_the_mean_size": 8.4, "mean_absolute_difference_in_changes_between_members_as_percent_of_their_mean_size": 51.2}, "RPBE against r²SCAN+rVV10": {"on_each_member's_sign": {"agree": 4, "disagree": 0}, "on_each_pair's_order": {"agree": 3, "disagree": 2, "too_close_to_tell": 1}, "mean_difference": 0.328, "mean_absolute_difference_as_percent_of_the_mean_size": 39.5, "mean_absolute_difference_in_changes_between_members_as_percent_of_their_mean_size": 125.6}, "CCSD(T) on a cluster against r²SCAN+rVV10": {"on_each_member's_sign": {"agree": 3, "disagree": 0}, "on_each_pair's_order": {"agree": 1, "disagree": 0, "too_close_to_tell": 2}, "mean_difference": 0.0167, "mean_absolute_difference_as_percent_of_the_mean_size": 1.9, "mean_absolute_difference_in_changes_between_members_as_percent_of_their_mean_size": 71.4}, "ωB97M-V on a cluster against r²SCAN+rVV10": {"on_each_member's_sign": {"agree": 3, "disagree": 0}, "on_each_pair's_order": {"agree": 1, "disagree": 0, "too_close_to_tell": 2}, "mean_difference": 0.0, "mean_absolute_difference_as_percent_of_the_mean_size": 1.5, "mean_absolute_difference_in_changes_between_members_as_percent_of_their_mean_size": 42.9}}}, {"quantity": "the reaction energy, in eV", "methods_and_checks": [{"for": ["Al", "Ga", "In"], "about": "Plane-wave PAW DFT on slabs in VASP 6.6.1, with no zero-point terms. A learned potential proposed the structures, r²SCAN+rVV10 converged them, and any other method is a single point on those. This sort of step missed our check against measurements. Against 4 measured apparent activation energies, of silanes with silica's OH and of water with Al–CH₃, with zero-point terms added, r²SCAN+rVV10 was off by 0.27 eV on average (31% of their mean size), and too low in 2. On the same structures the error was 0.26 eV (30%) in HSE06-D3(BJ), 0.28 eV (33%) in rev-vdW-DF2, 0.48 eV (56%) in RPBE. Of 5 differences over 0.3 eV between those cases, r²SCAN+rVV10 had the right sign in 3, and was off by 0.45 eV (55%) on average. One reference was measured in supercritical CO₂, and one is our slope through two measured rates. No barrier of a metal precursor, or on a nitride, was checked. As a rough test of energies, one molecule's ligand exchanges in r²SCAN+rVV10 released this share of a whole cycle's measured heat, which includes the film's condensation: 72% for Al₂O₃. These checks, and any counts of repeated searches, are from calculations in our DFT code, another code. On our DFT code's structures for 81 cases, VASP's barriers and energies differed from that code's by a mean 0.016 eV in r²SCAN+rVV10 (1.4% of their mean size), by 0.009 eV or less in HSE06-D3(BJ) and RPBE (under 1%), and by 0.031 eV in rev-vdW-DF2 (3%). In the 38 quickest of 64 cases that were repeated whole, r²SCAN+rVV10's values differed by a median 0.013 eV (1%). But three of those searches ended with another path or site, and had values up to fourfold, or 1.5 eV, apart. RPBE has no dispersion term, so can put a state that dispersion binds, as it does a large adsorbed molecule, far too high. The methods' agreement is therefore also counted without it. A value “on a cluster” is a hybrid's on the slab, corrected to the named method on a cluster that is cut from it, and so isn't independent of that hybrid's."}, {"for": ["B"], "about": "Plane-wave PAW DFT on slabs in VASP 6.6.1, with no zero-point terms. A learned potential proposed the structures, r²SCAN+rVV10 converged them, and any other method is a single point on those. This sort of step missed our check against measurements. Against 4 measured apparent activation energies, of silanes with silica's OH and of water with Al–CH₃, with zero-point terms added, r²SCAN+rVV10 was off by 0.27 eV on average (31% of their mean size), and too low in 2. On the same structures the error was 0.26 eV (30%) in HSE06-D3(BJ), 0.28 eV (33%) in rev-vdW-DF2, 0.48 eV (56%) in RPBE. Of 5 differences over 0.3 eV between those cases, r²SCAN+rVV10 had the right sign in 3, and was off by 0.45 eV (55%) on average. One reference was measured in supercritical CO₂, and one is our slope through two measured rates. No barrier of a metal precursor, or on a nitride, was checked. As a rough test of energies, one molecule's ligand exchanges in r²SCAN+rVV10 released this share of a whole cycle's measured heat, which includes the film's condensation: 72% for Al₂O₃. These checks, and any counts of repeated searches, are from calculations in our DFT code, another code. On our DFT code's structures for 81 cases, VASP's barriers and energies differed from that code's by a mean 0.016 eV in r²SCAN+rVV10 (1.4% of their mean size), by 0.009 eV or less in HSE06-D3(BJ) and RPBE (under 1%), and by 0.031 eV in rev-vdW-DF2 (3%). In the 38 quickest of 64 cases that were repeated whole, r²SCAN+rVV10's values differed by a median 0.013 eV (1%). But three of those searches ended with another path or site, and had values up to fourfold, or 1.5 eV, apart. RPBE has no dispersion term, so can put a state that dispersion binds, as it does a large adsorbed molecule, far too high. The methods' agreement is therefore also counted without it."}], "members": [{"member": "Al", "note": "Its own record lists a doubt. Its largest rise ends at a product far above its lowest.", "r²SCAN+rVV10": -0.02, "HSE06-D3(BJ)": -0.02, "rev-vdW-DF2": 0.01, "RPBE": -0.28}, {"member": "B", "note": "Its own record lists a doubt.", "r²SCAN+rVV10": -0.26, "HSE06-D3(BJ)": -0.28, "rev-vdW-DF2": -0.26, "RPBE": -0.68}, {"member": "Ga", "note": "Its own record lists a doubt. Its largest rise ends at a product far above its lowest.", "r²SCAN+rVV10": 0.02, "HSE06-D3(BJ)": -0.01, "rev-vdW-DF2": 0.04, "RPBE": -0.25}, {"member": "In", "note": "Its own record lists a doubt. It counts from a metastable form of the surface, which other members may not. Its largest rise ends at a product far above its lowest.", "r²SCAN+rVV10": -0.01, "HSE06-D3(BJ)": -0.04, "rev-vdW-DF2": 0.01, "RPBE": -0.29}], "agreement": {"margin": 0.03, "all methods but RPBE": {"on_each_member's_sign": {"agree": 1, "disagree": 0, "too_close_to_tell": 3}, "on_each_pair's_order": {"agree": 3, "disagree": 0, "too_close_to_tell": 3}}, "all methods": {"on_each_member's_sign": {"agree": 1, "disagree": 1, "too_close_to_tell": 2}, "on_each_pair's_order": {"agree": 3, "disagree": 0, "too_close_to_tell": 3}}, "HSE06-D3(BJ) against r²SCAN+rVV10": {"on_each_member's_sign": {"agree": 1, "disagree": 0, "too_close_to_tell": 3}, "on_each_pair's_order": {"agree": 3, "disagree": 0, "too_close_to_tell": 3}, "mean_difference": -0.02, "mean_absolute_difference_as_percent_of_the_mean_size": 25.8, "mean_absolute_difference_in_changes_between_members_as_percent_of_their_mean_size": 11.8}, "rev-vdW-DF2 against r²SCAN+rVV10": {"on_each_member's_sign": {"agree": 1, "disagree": 0, "too_close_to_tell": 3}, "on_each_pair's_order": {"agree": 3, "disagree": 0, "too_close_to_tell": 3}, "mean_difference": 0.0175, "mean_absolute_difference_as_percent_of_the_mean_size": 22.6, "mean_absolute_difference_in_changes_between_members_as_percent_of_their_mean_size": 10.6}, "RPBE against r²SCAN+rVV10": {"on_each_member's_sign": {"agree": 1, "disagree": 0, "too_close_to_tell": 3}, "on_each_pair's_order": {"agree": 3, "disagree": 0, "too_close_to_tell": 3}, "mean_difference": -0.307, "mean_absolute_difference_as_percent_of_the_mean_size": 396.8, "mean_absolute_difference_in_changes_between_members_as_percent_of_their_mean_size": 57.6}}}]}